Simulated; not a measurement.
{"material": "amorphous Al₂O₃", "defect": "electrons trapped by the film itself, singly and as a closed-shell pair", "method": "These results are calculated by density functional theory, in the hybrid HSE06 unless a key names another functional. The film is modelled by 6 periodic cells, with no surface, which were chosen from 8 for a low energy and a wide gap. First the learned potential PET-MAD-S 1.6 quenched them from the melt at about 60 K/ps, with springs to keep hot anions from pairing. r²SCAN then aged each by keeping whichever of over 100 local disturbances lowered it, and r²SCAN+rVV10 relaxed it to zero stress. Plain r²SCAN then relaxed its atoms once more. Each site is one cell, with the deepest trap that was found in it at each charge. A pair can lie elsewhere than a single carrier, or switch several bonds, so U needn't be one trap's. Our plane-wave PAW DFT code relaxed each charge at fixed volume and spin, first in r²SCAN (500 eV) from distorted starts and from the neighbouring charges' structures, and then in HSE06 (450 eV) from the best of those, at the k-point (¼, ¼, ¼), with Γ too for the band edges. Spin–orbit coupling and zero-point motion are left out. Charged cells have Kumagai and Oba's correction, and vertical levels that of Gake et al., both in our own code, with the film's dielectric constants from perturbation theory in r²SCAN, at Γ in one to three of its cells.", "known_error": "In our tests, mostly on vacancies, H and main-group guests in oxides and nitrides, a site's thermodynamic level in HSE06 moved by 0.05 eV in VASP at the same structures (root mean square), by 0.2 in a cell four times as large, and by 0.2 with 60% more starts, which moved a mean of six sites by 0.1. Most hardly moved, and a few by 1 eV or more. Those starts moved HSE06's vertical levels by 0.4 eV, and formation energies in both HSE06 and r²SCAN by 0.2, apart from two sites in Si₃N₄. Where we compared them, HSE06's gaps of such cells lay from about 1.5 eV under measured ones (SiO₂ and AlN) to about 1 over (Nb₂O₅), so whether a level near an edge is in a real film's gap isn't settled.", "check_against_measurements": "In HSE06, eleven vertical levels in amorphous oxides were 0.9 eV from measured absorption, photoemission and detrapping energies (root mean square), which misses our bar of 0.6, though an absorption also has the attraction that these leave out. The error in a change was 1.2 eV, against 2.1 for predicting none. HSE06's thermodynamic levels in two silicate glasses failed against redox potentials in melts: under 80% of pairs were in order, and changes were worse than predicting none. A melt compensates each charge and these cells don't, and the errors follow the defect's charge, by about 1 eV for each unit.", "definitions": "A level is the Fermi level at which two relaxed charges are equal in energy, whatever barrier lies between them. A vertical level keeps the atoms of its first charge, and has no attraction between electron and hole. Each method's edges are its own highest filled and lowest empty levels of the same cell with nothing added. They can be tail states, and they and the film's own traps can lie on the miscoordinated atoms that a fast quench leaves. U is the level at which a charge gains an electron less that at which it loses one. A carrier counts as spread if under about half of it lies in a sphere of 15 atoms' volume. So small a cell can't hold a shallow, hydrogen-like state. A state with no unpaired electron is spin-restricted. Each method has its own state of each charge, which is the lowest that it found, except that one with a spread carrier has to be 0.7 eV lower to count. Charges that weren't tried can be lower, as the film itself can trap further carriers. A bond is any contact within 0.45 Å of the covalent radii's sum that no third atom bridges at over 80°. An atom's spin or share is that in its Voronoi cell.", "charges_tried": ["0", "−1", "−2"], "site": "4 of 6", "the_host_cells_atoms_by_number_of_bonds_in_r2scan": {"Al": {"4": 21, "5": 19, "6": 4}, "O": {"2": 3, "3": 55, "4": 8}}, "structure_before_relaxing_made_from_the_r2scan_host": {"lattice_angstrom": [[10.424, -0.027, -0.093], [-0.027, 10.313, 0.183], [-0.093, 0.183, 10.787]], "positions_angstrom": {"Al1": [9.85, 7.89, 7.23], "Al2": [8.38, 10.27, 3.46], "Al3": [8.18, 6.14, 5.24], "Al4": [0.93, 5.05, 7.98], "Al5": [5.69, 5.9, 3.45], "Al6": [1.79, 2.8, 6.66], "Al7": [2.08, 7.62, 9.2], "Al8": [0.08, 8.21, 1.06], "Al9": [9.79, 3.28, 1.02], "Al10": [8.71, 2.98, 4.95], "Al11": [10.12, 2.55, 9.22], "Al12": [8.47, 6.77, 2.45], "Al13": [10.08, 0.54, 0.66], "Al14": [3.24, 4.98, 10.33], "Al15": [7.33, 9.26, 1.21], "Al16": [2.07, 2.69, 1.3], "Al17": [3.7, 8.1, 3.71], "Al18": [0.57, 10.31, 8.27], "Al19": [4.55, 8.71, 7.82], "Al20": [1.11, 3.77, 4.0], "Al21": [7.0, 4.53, 1.14], "Al22": [7.27, 2.22, 7.83], "Al23": [0.56, 6.94, 4.16], "Al24": [3.09, 0.66, 7.78], "Al25": [1.94, 8.87, 6.0], "Al26": [5.42, 0.74, 9.89], "Al27": [2.8, 9.81, 0.2], "Al28": [8.32, 0.25, 6.35], "Al29": [4.83, 7.76, 10.85], "Al30": [5.78, 5.76, 9.36], "Al31": [1.36, 9.85, 2.83], "Al32": [8.49, 5.01, 8.98], "Al33": [4.83, 2.98, 2.82], "Al34": [5.96, 4.3, 5.68], "Al35": [7.58, 2.14, 2.01], "Al36": [8.29, 9.9, 9.42], "Al37": [4.92, 10.07, 2.38], "Al38": [0.58, 5.84, 0.12], "Al39": [6.44, 8.54, 5.09], "Al40": [7.16, 7.53, 7.83], "Al41": [3.32, 6.19, 6.44], "Al42": [2.79, 5.4, 2.52], "Al43": [4.75, 3.17, 8.2], "Al44": [2.83, 1.24, 3.98], "O45": [5.56, 4.17, 3.92], "O46": [1.97, 10.01, 4.57], "O47": [4.52, 1.31, 3.33], "O48": [7.72, 4.46, 5.35], "O49": [6.88, 5.97, 2.14], "O50": [10.33, 3.52, 5.09], "O51": [4.58, 10.24, 8.76], "O52": [5.96, 8.41, 6.79], "O53": [3.22, 9.2, 2.4], "O54": [8.24, 1.85, 3.64], "O55": [3.39, 2.39, 7.51], "O56": [9.81, 0.73, 9.14], "O57": [4.82, 5.53, 5.99], "O58": [9.09, 9.28, 0.43], "O59": [5.7, 8.5, 1.32], "O60": [8.51, 8.28, 8.72], "O61": [3.24, 8.37, 10.4], "O62": [0.69, 3.5, 2.28], "O63": [7.19, 5.14, 10.3], "O64": [3.4, 7.29, 7.88], "O65": [0.7, 7.7, 10.39], "O66": [2.95, 3.34, 10.73], "O67": [8.33, 1.98, 6.3], "O68": [3.35, 9.64, 6.79], "O69": [8.52, 3.22, 8.68], "O70": [0.81, 8.07, 2.81], "O71": [9.85, 5.92, 7.98], "O72": [3.28, 3.71, 2.51], "O73": [7.43, 0.41, 7.87], "O74": [9.67, 6.57, 1.18], "O75": [8.33, 7.39, 6.39], "O76": [7.07, 5.76, 8.03], "O77": [0.75, 3.31, 8.11], "O78": [4.43, 4.73, 8.86], "O79": [4.77, 5.8, 0.14], "O80": [2.07, 4.93, 6.65], "O81": [6.86, 10.19, 10.44], "O82": [9.73, 9.74, 6.96], "O83": [2.08, 0.24, 9.22], "O84": [9.32, 6.28, 3.92], "O85": [8.41, 3.87, 1.92], "O86": [2.13, 5.55, 0.95], "O87": [8.74, 1.76, 0.73], "O88": [8.11, 8.49, 2.66], "O89": [1.13, 9.77, 0.95], "O90": [5.97, 3.09, 6.9], "O91": [7.7, 9.79, 5.05], "O92": [1.84, 5.76, 9.33], "O93": [1.09, 8.53, 7.98], "O94": [2.3, 2.68, 4.87], "O95": [6.9, 0.36, 2.12], "O96": [0.58, 2.12, 0.19], "O97": [2.08, 1.26, 2.37], "O98": [9.89, 4.59, 10.34], "O99": [0.5, 7.74, 5.73], "O100": [5.18, 9.02, 3.98], "O101": [2.96, 7.53, 5.2], "O102": [1.43, 1.04, 6.93], "O103": [5.89, 2.27, 9.2], "O104": [5.72, 7.63, 9.23], "O105": [1.58, 5.5, 3.81], "O106": [10.02, 0.15, 2.51], "O107": [4.37, 0.39, 0.47], "O108": [6.69, 6.85, 4.54], "O109": [6.06, 3.04, 1.57], "O110": [4.11, 6.49, 2.99]}}, "gap_in_hse06_ev": 5.44, "gap_in_r2scan_ev": 4.34, "levels": [{"charges": "0/−1", "above_valence_edge_in_hse06_ev": 5.73, "below_conduction_edge_in_hse06_ev": -0.29, "above_valence_edge_in_r2scan_ev": 4.82, "notes_on_hse06": ["Here it lies above the conduction edge, so charge −1 is at best metastable."]}, {"charges": "−1/−2", "above_valence_edge_in_hse06_ev": 4.53, "below_conduction_edge_in_hse06_ev": 0.91, "above_valence_edge_in_r2scan_ev": 3.79}, {"charges": "0/−2", "above_valence_edge_in_hse06_ev": 5.13, "below_conduction_edge_in_hse06_ev": 0.31, "above_valence_edge_in_r2scan_ev": 4.3}], "vertical_levels": [{"from_charge": "−1", "to_charge": "0", "above_valence_edge_in_hse06_ev": 3.81, "below_conduction_edge_in_hse06_ev": 1.62}, {"from_charge": "−2", "to_charge": "−1", "above_valence_edge_in_hse06_ev": 2.62, "below_conduction_edge_in_hse06_ev": 2.82}], "u_by_charge_in_hse06_ev": {"−1": -1.2}, "states_in_hse06": [{"charge": "0", "unpaired_electrons": 0, "lowest_of_the_charges_tried_at_fermi_levels": "below 5.13 eV", "unpaired_electrons_tried_in_either_method": [0], "starts": {"HSE06": 1, "r²SCAN": 3}, "largest_force_ev_per_angstrom": 0.012}, {"charge": "−1", "unpaired_electrons": 1, "carriers": "bound", "correction_included_in_hse06_ev": 0.23, "atoms_with_most_spin": [{"atom": "Al15", "spin": 0.31, "bonds": "O at 1.79, O at 1.83, O at 1.84, O at 1.99, O at 2.02 Å"}, {"atom": "Al12", "spin": 0.18, "bonds": "O at 1.78, O at 1.79, O at 1.83, O at 1.83 Å"}], "other_minima": [{"uncorrected_energy_over_this_in_hse06_ev": 0.25, "unpaired_electrons": 1}, {"uncorrected_energy_over_this_in_hse06_ev": 0.27, "unpaired_electrons": 1}, {"uncorrected_energy_over_this_in_hse06_ev": 0.31, "unpaired_electrons": 1, "carriers": "some spread over the cell"}, {"uncorrected_energy_over_this_in_hse06_ev": 0.68, "unpaired_electrons": 1}], "unpaired_electrons_tried_in_either_method": [1], "starts": {"HSE06": 6, "r²SCAN": 11}, "largest_force_ev_per_angstrom": 0.03, "relaxed_positions_of_atoms_that_moved_over_0.15_angstrom": {"Al12": [8.39, 6.83, 2.27], "Al15": [7.31, 9.05, 1.17], "O59": [5.56, 8.54, 1.39]}}, {"charge": "−2", "unpaired_electrons": 0, "carriers": "bound", "lowest_of_the_charges_tried_at_fermi_levels": "above 5.13 eV", "correction_included_in_hse06_ev": 1.06, "shortest_new_or_shortened_unbridged_contacts_between_the_films_cations": ["Al33–Al34 at 2.57 Å"], "trapped_pairs": [{"what": "a pair of electrons", "mainly_on": [{"atom": "Al34", "share": 0.34, "bonds": "O at 1.74, O at 1.80, O at 1.87, Al at 2.57 Å"}, {"atom": "Al33", "share": 0.28, "bonds": "O at 1.84, O at 1.88, O at 1.88, O at 1.93, Al at 2.57 Å"}]}], "unpaired_electrons_tried_in_either_method": [0], "starts": {"HSE06": 1, "r²SCAN": 27}, "largest_force_ev_per_angstrom": 0.035, "relaxed_positions_of_atoms_that_moved_over_0.15_angstrom": {"Al3": [7.95, 6.15, 5.03], "Al5": [5.66, 6.74, 2.69], "Al9": [9.63, 3.34, 1.04], "Al12": [8.63, 6.84, 2.4], "Al16": [1.98, 2.8, 1.41], "Al17": [3.44, 8.45, 3.79], "Al21": [6.68, 4.55, 1.36], "Al32": [8.46, 4.98, 9.14], "Al33": [4.83, 3.22, 3.09], "Al34": [5.74, 4.03, 5.36], "Al37": [4.86, 10.34, 2.44], "Al38": [0.7, 5.84, 0.21], "Al42": [3.1, 5.46, 2.58], "O45": [5.12, 5.01, 2.43], "O46": [2.14, 9.9, 4.54], "O48": [7.53, 4.45, 5.07], "O49": [7.15, 6.21, 1.85], "O50": [10.24, 3.67, 4.86], "O53": [3.18, 9.45, 2.27], "O57": [4.81, 5.37, 5.97], "O59": [5.76, 8.23, 1.38], "O62": [0.56, 3.61, 2.22], "O63": [7.04, 4.93, 10.41], "O72": [3.03, 3.65, 2.79], "O74": [9.88, 6.61, 1.24], "O75": [8.25, 7.26, 6.33], "O76": [7.11, 5.75, 8.17], "O79": [4.73, 5.9, 0.02], "O81": [6.82, 10.04, 10.41], "O85": [8.22, 3.84, 1.97], "O86": [2.27, 5.53, 1.01], "O94": [2.17, 2.63, 4.99], "O97": [1.89, 1.35, 2.47], "O100": [5.05, 9.21, 3.97], "O108": [6.56, 7.02, 4.27], "O109": [5.94, 2.87, 1.67], "O110": [3.9, 7.0, 2.92]}}]}